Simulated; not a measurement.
{"formula": "Y3Au3Sb4", "space_group": "I-43d", "property": "point defect", "of": {"defect": "Zr on Y's site"}, "method": {"name": "HSE06 supercell at one k-point, with the atoms held where r²SCAN left them after a search in PBEsol, and corrected for its size", "program": "VASP 6.6.1, with our DFT code for the band gap and the permittivities, and pydefect 0.10.1 for the correction"}, "notes": ["Only the nearest neighbours are listed, so longer bonds may be left out.", "A shallow level's depth isn't the hybrid's own, since the model takes its mass and permittivity from the study in r²SCAN."], "caution": "Some of these results are doubtful; see the notes after them.", "values": {"host_band_gap_eV": 0.97, "stable_charges": [1, 0], "further_charges_may_be_stable": true, "transition_levels": [{"charges": "+1/0", "above_valence_band_eV": 0.97, "below_conduction_band_eV": 0.0, "kind": "shallow donor"}]}, "structure": {"cell": {"a": 9.908}, "sites": [["Y", "12a", 0.375, 0, 0.25], ["Au", "12b", 0.875, 0, 0.25], ["Sb", "16c", 0.0867, 0.0867, 0.0867]], "relaxed_in": "r²SCAN", "starting_structure": "a measured one from the Crystallography Open Database"}, "ground_state": {"method": "r²SCAN", "program": "our DFT code", "energy_above_hull_meV_per_atom": 0, "magnetic_order": "none"}, "notes_on_the_results": {"notes": ["Charges from +1 to −3 were calculated, in a supercell of 60 atoms whose images lie 9.9 Å apart. There, at one mean-value k-point, away from Γ, VASP relaxed 20 defect structures with PBEsol, and then, with r²SCAN, the best at each charge that the defect held. A relaxation stops, often at its first step in the second functional, once it is predicted to gain under 4 meV more in the first or 8 meV in the second, and that gain is counted. One that runs out of steps may have up to 50 meV left. The size correction (after Kumagai and Oba) uses a static permittivity of 31.", "VASP then ran HSE06 on two of the defect's structures and on the perfect cell, with the atoms held. Those are the states that were stable in r²SCAN or might become so, with any other spin that lay lowest in PBEsol but that neither of the two could hold, and the hybrid hasn't tested any other charge. The valence-band top is the perfect cell's highest level, moved by r²SCAN's step from its k-point to the true top, and the gap of 1.0 eV is HSE06's by our DFT code. These values leave out spin–orbit coupling, which narrows the ground state's gap by 0.07 eV.", "As the Fermi level rises through the gap, the defect's charge goes from +1 to 0. (+1/0) is shallow: no deeper state of its electron was found, and a hydrogen-like model with a calculated band mass of 0.33 free-electron masses binds it by under 0.01 eV. No negative state was found to be stable in the gap.", "Counting from the valence-band top, the study from r²SCAN's energies, in the same gap, has (+1/0) shallow, under 0.01 eV from the conduction-band bottom by a hydrogen-like model.", "At a charge of +1, it has 4 Au at 2.93 to 2.97 Å and 8 Sb at 3.27 to 3.48 Å, where Y had 4 Au at 3.03 Å and 8 Sb at 3.39 to 3.47 Å.", "Where Zr has a partly filled d or f shell, its levels are less sure, since its structures and spins come from semilocal functionals, and a hybrid too can misplace such a shell. At a charge of −1 the extra electrons spread widely from each of the search's usual starting structures that settled in PBEsol, whose conduction band lies too low. So four distorted starting structures were relaxed again at a k-point where that band lies 0.22 eV higher. None gave a settled structure with those electrons localised in the gap. A DX centre isn't ruled out.", "The remaining notes are on the crystal's structure and ground state.", "Without spin–orbit coupling, a narrow gap in r²SCAN of a compound of Sb, Te, Hg or Tl can be too wide as well as too narrow."], "on_the_method": {"known_error": "Twenty donors' levels were 0.13 eV from measured ones on average, but the eight deeper than 0.1 eV were 0.3 off and the worst 1.2."}}, "run_times": {"this_property": ["Our DFT code, r²SCAN single point (20 atoms, 3×3×3 k-mesh): 10 s on 4 vCPUs (AMD EPYC).", "Our DFT code, HSE06 single point with band energies (20 atoms, 32 k-points, bands at 1 k-point): 2.7 min on 16 vCPUs (AMD EPYC).", "Our DFT code, r²SCAN single point with band energies (20 atoms, 32 k-points, bands at 4 k-points): 15 s on 4 vCPUs (AMD EPYC).", "Our DFT code, r²SCAN DFPT Γ-point phonons, permittivity and Born charges with their ground state (20 atoms, 4×4×4 k-mesh, further k-points of its own for the field's response): 4.9 min on 16 vCPUs (AMD EPYC).", "pydefect, finite-size charge corrections, 22 runs: 2 to 4 s each on 4 vCPUs, summing to 63 s.", "Its runs, timed or not, include those on the perfect crystal, and the semilocal search for the defect's structures."]}}